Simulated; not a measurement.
{"formula": "KAsO3", "space_group": "P-1", "property": "relaxed structure and formation energy", "method": {"name": "r²SCAN", "program": "dft", "known_error": "On oxides and halides in our tests, it missed measured formation enthalpies by 0.07 eV per atom and volumes by 1% on average. Its competing phases and elements may have used any of our builds. Put on one zero, their energies agreed within 0.13 meV per atom in nine of ten, but about one magnetic run in fifty ended in another state."}, "notes": ["The hull is built from a list of measured and predicted phases of these elements, in the same method. Most of those were relaxed by a learned potential and then loosely by DFT, which in a few left the potential's cell as it was.", "A label such as K1 counts that element's sites, in the structure's order.", "The formation energy is relative to bcc K, black As (not its usual form) and O₂ molecules.", "The gap in r²SCAN is typically 20 to 30% too narrow, by our tests."], "values": {"formation_energy_eV_per_atom": -1.667, "energy_above_hull_meV_per_atom": 0, "cohesive_energy_eV_per_atom": 4.12, "band_gap_eV": 4.17, "gap_is_direct": true, "least_direct_gap_eV": 4.17, "density_g_per_cm3": 3.06, "volume_Å3_per_atom": 17.6, "magnetic_order": "none", "dimensions_of_bonding": 3, "is_polar": false, "nearest_neighbours_Å": {"As–O": 1.63, "K–O": 2.65}, "neighbours": {"K1": "6 O at 2.67 to 2.91 Å [KO₆ octahedron, angles 82 to 104°]", "K2": "8 O at 2.65 to 3.21 Å [2 more O at 3.73 to 3.75 Å]", "K3": "6 O at 2.68 to 3.16 Å [1 more O at 3.64 Å]", "As1, As2 and As3": "4 O at 1.63 to 1.79 Å [AsO₄ tetrahedron, angles 100 to 123°]", "O1, O2, O3, O5 and O6": "1 As at 1.63 to 1.64 Å and 3 K at 2.65 to 3.16 Å", "O4 and O9": "2 As at 1.78 to 1.79 Å (123 to 124° apart) and 1 K at 3.15 to 3.21 Å", "O7": "2 As at 1.77 and 1.78 Å (124° apart)", "O8": "1 As at 1.64 Å and 3 K (1 at 2.68, 1 at 2.70 and 1 at 2.80 Å)"}, "shortest_distances_of_other_pairs_Å": {"K–As": 3.39}, "lowest_mixture_of_other_formulas": [{"formula": "K5As3O10", "space_group": "P2_12_12_1", "share_of_atoms": 0.6, "formation_energy_eV_per_atom": -1.796, "structure_is_from": "the Materials Project"}, {"formula": "KAs3O8", "space_group": "C2/c", "share_of_atoms": 0.4, "formation_energy_eV_per_atom": -1.422, "structure_is_by_analogy": true}], "energy_above_that_mixture_meV_per_atom": -20}, "measured": ["Measured at 573 K: a = 7.555 Å, b = 7.555 Å, c = 10.285 Å, α = 85.91°, β = 68.94° and γ = 74.94° (Crystal Growth & Design, 2014; COD 4511756). That crystal was hot, and may have another form when cold. The relaxed one has no thermal expansion. The relaxed volume is 0.1% smaller. In the measured cell, the relaxed fractional coordinates put the farthest atom 0.38 Å from its measured place.", "Measured on KAsO3 (P21/c): volume 17.18 Å³/atom (100 K, diffraction)."], "structure": {"cell": {"a": 7.573, "b": 7.58, "c": 10.319, "alpha": 85.38, "beta": 68.82, "gamma": 73.02}, "sites": [["K", "2i", 0.0897, 0.3977, 0.1609], ["K", "2i", 0.2451, 0.2617, 0.4985], ["K", "2i", 0.2703, 0.949, 0.837], ["As", "2i", 0.1687, 0.8604, 0.2059], ["As", "2i", 0.2698, 0.7631, 0.4765], ["As", "2i", 0.4751, 0.4794, 0.7983], ["O", "2i", 0.0013, 0.7493, 0.2433], ["O", "2i", 0.1143, 0.6407, 0.5442], ["O", "2i", 0.1445, 0.0416, 0.1091], ["O", "2i", 0.1922, 0.9268, 0.3588], ["O", "2i", 0.2409, 0.5401, 0.8941], ["O", "2i", 0.3327, 0.8797, 0.5708], ["O", "2i", 0.4099, 0.7139, 0.122], ["O", "2i", 0.403, 0.3653, 0.2376], ["O", "2i", 0.4987, 0.6267, 0.3581]], "relaxed_in": "r²SCAN", "before_relaxation": {"source": "a measured one from the Crystallography Open Database", "space_group": "P-1", "cell": {"a": 7.555, "b": 7.555, "c": 10.285, "alpha": 85.91, "beta": 68.94, "gamma": 74.94}, "sites": [["K", "2i", 0.0949, 0.3943, 0.1592], ["K", "2i", 0.2431, 0.2659, 0.5012], ["K", "2i", 0.3027, 0.9825, 0.8281], ["As", "2i", 0.181, 0.8596, 0.2024], ["As", "2i", 0.2697, 0.7671, 0.4767], ["As", "2i", 0.4704, 0.4744, 0.796], ["O", "2i", 0.0102, 0.7522, 0.236], ["O", "2i", 0.1198, 0.6398, 0.549], ["O", "2i", 0.1961, 0.0381, 0.1064], ["O", "2i", 0.198, 0.9226, 0.3582], ["O", "2i", 0.2401, 0.4981, 0.885], ["O", "2i", 0.3536, 0.8796, 0.56], ["O", "2i", 0.417, 0.7144, 0.1261], ["O", "2i", 0.4181, 0.3621, 0.236], ["O", "2i", 0.4919, 0.6355, 0.3605]]}}, "notes_on_the_results": {"notes": ["DFT reaches this structure both by itself and after a learned potential has taken the relaxation's first steps. No distortion of lower symmetry was looked for, except any that an order of spins or orbitals brings, so the crystal may be unstable against one.", "Through its 4 O, each As shares corners with 2 As (As–O–As 123 to 124°). That count leaves out K.", "Another structure of this formula, a measured one (COD 4511758) in space group Pbcn, lies 4 meV per atom below the crystal, which counts as a tie, and its volume is about 9% smaller.", "No moments survive from a start with parallel spins.", "The band gap is direct, at Γ."]}, "run_times": {"relaxation_and_ground_state": ["The learned potential PET-MAD, first guess at the structure, which DFT may not use (30 atoms): 20 s on 4 vCPUs (AMD EPYC).", "r²SCAN single point, 3 runs (30 atoms): from 14 s (18 k-points, spin-polarised) to 17 s (80 k-points) on 16 vCPUs (AMD EPYC), summing to 45 s.", "r²SCAN relaxation, 2 runs (30 atoms, 18 k-points): 13 s (5 steps) and 15 s (7 steps) on 16 vCPUs (AMD EPYC).", "r²SCAN single point with band energies, 2 runs (30 atoms, 18 k-points): 12 s (bands at 15 k-points) and 25 s (bands at 92 k-points) on 16 vCPUs (AMD EPYC).", "Together these used 31 vCPU-minutes."]}}